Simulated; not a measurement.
{"title": "P (adatom) + Si (top layer) → P (top layer) + Si (adatom), on Si(001)-2×1, strained by +1.5% in its plane, with its path", "sort": "an adatom's exchange into the top layer", "process": "epitaxy on Si from the vapour, or its doping, pretreatment or contamination", "equation": "P (adatom) + Si (top layer) → P (top layer) + Si (adatom)", "surface": "Si(001)-2×1, strained by +1.5% in its plane: rows of dimers, eight to a cell. It is clean. Before the step it holds one adatom, in the lowest place that was found outside the top layer. The displaced atom ends wherever the lowest path that was found leaves it, which needn't be its own lowest place.", "series": [{"series": "an adatom's exchange into the top layer, as the strain changes (dopant: P; crystal: Si; face: (001)-2×1; cover: none)", "what_changes": "the strain", "here": "strained by +1.5% in its plane"}, {"series": "an adatom's exchange into the top layer, as the dopant changes (crystal: Si; face: (001)-2×1; cover: none; strain: strained by +1.5% in its plane)", "what_changes": "the dopant", "here": "P"}], "method": {"slab": "The slab has 7 atomic layers, and was built, before its strain, at the bulk's r²SCAN+rVV10 lattice constants. Its lowest two layers are held, as is the underside's ending of H. The top's reconstruction and cover were chosen, and weren't tested against others. For this record DFT relaxed all but the 64 held atoms of the slab's 145 (Si₁₁₂PH₃₂), in a periodic cell of 15.61 by 15.61 Å at 90° (2.44 nm²) that is 22.5 Å high.", "dft": "Plane-wave PAW DFT in our DFT code, with a cutoff of 510 eV (around which the plane waves fade out), the single k-point (0.25, 0.25), Gaussian smearing of 0.02 eV and a dipole correction. Structures were converged on r²SCAN+rVV10's own forces, to 0.03 eV/Å unless a doubt says otherwise, by our optimiser, in which a learned potential only chooses the next point. Each energy is then a single point with a search for lower electronic states, magnetic ones included. The values in HSE06-D3(BJ), rev-vdW-DF2 and RPBE are such single points on r²SCAN+rVV10's structures, and not those methods' own minima or saddles. RPBE has no dispersion term, so can put a state that dispersion binds, as it does a large adsorbed molecule, far too high.", "search": "Paths were searched with the potential PET-MAD (PET-MAD-S 1.6, learned from r²SCAN without spin), with D3(BJ) added. It relaxed 32 chains of images to 8 given ends, and found 29 paths, repeats included. DFT's path ran on past the finished exchange, to an end that was little or no lower, and that tail is left out. 3 of the lowest paths were then tried in DFT. The record gives one that runs downhill from the gas if there is one, and otherwise the lowest, preferring those without side reactions. Each saddle has a negative curvature in DFT, and was followed down on both sides. A lower path, or another reaction altogether, may exist.", "zero_point_terms": "They are harmonic, from the vibrations of 6 atoms at and around the reacting bonds, with all the others held. Each is for r²SCAN+rVV10's own states, and needn't suit a method whose value is between others. ", "warnings": "The optimiser's points go through the program's interface for dynamics, which can warn of a trajectory's energy whenever the search jumps to an unrelated structure. A real change of electronic state at a given structure shows against its single point, and is then listed as a doubt."}, "known_errors": ["This sort of step hasn't been checked against measurements. Where 17 of our saddles' energies from the gas were set against experiments, mostly for small molecules on silicon and metals, r²SCAN+rVV10 was off by 0.38 eV on average (70% of their mean size), and too low in 16. On the same structures the error was 0.30 eV (55%) in rev-vdW-DF2, 0.28 eV (51%) in RPBE.", "In 94 random steps of this kind, a second search with two to four times the tries found a path more than 0.1 eV lower, or one with no barrier, in 6, where barriers averaged 1.0 eV. Six slower ones hadn't ended, and neither search can find a mechanism that wasn't among its routes.", "On our structures, mostly of non-metals, VASP's single points repeated 133 of r²SCAN+rVV10's barriers to 0.008 eV on average (1% of their mean size), and 159 reaction energies to 0.012 eV (1%). A finer k-mesh moved such values by under 0.01 eV on average (under 1%), and by 0.17 eV at most.", "Energies are electronic ones, extrapolated to no smearing, with no zero-point, thermal or entropy terms and no spin–orbit coupling. They hold for this slab and coverage, and the slab's size wasn't varied for this case."], "doubts": ["Some of these results are doubtful; see the notes after them."], "reacting_bonds": {"site_and_mechanism": "the P adatom takes a top Si atom's place, and pushes it out onto the surface"}, "outcome": "Two saddles were found on the path.", "values": [{"quantity": "barrier", "definition": "The energy of saddle 2 less that of the surface before the step. It's the path's largest rise from a minimum to a later saddle.", "eV": {"r²SCAN+rVV10": 1.06, "HSE06-D3(BJ)": 0.94, "rev-vdW-DF2": 0.84, "RPBE": 0.95}, "agreement": "The slab's 3 methods with dispersion span 0.22 eV, or 21% of r²SCAN+rVV10's value.", "zero_point_term_to_add_eV": {"r²SCAN+rVV10": -0.02}}, {"quantity": "reverse barrier", "definition": "The energy of saddle 2 less that of the path's end. It's the largest such rise on the way back from the path's end.", "eV": {"r²SCAN+rVV10": 0.33, "HSE06-D3(BJ)": 0.34, "rev-vdW-DF2": 0.28, "RPBE": 0.31}, "agreement": "The slab's 3 methods with dispersion span 0.06 eV, or 18% of r²SCAN+rVV10's value.", "zero_point_term_to_add_eV": {"r²SCAN+rVV10": -0.01}}, {"quantity": "reaction energy", "definition": "The energy of the path's end less that of the surface before the step. It's negative where the step releases energy. The product is the minimum in which this path ends, and may not be the lowest.", "eV": {"r²SCAN+rVV10": 0.72, "HSE06-D3(BJ)": 0.6, "rev-vdW-DF2": 0.56, "RPBE": 0.64}, "agreement": "The slab's 3 methods with dispersion agree on the sign, and span 0.16 eV, or 22% of r²SCAN+rVV10's value. RPBE, without dispersion, has the same sign as r²SCAN+rVV10.", "zero_point_term_to_add_eV": {"r²SCAN+rVV10": -0.01}}, {"quantity": "reaction energy to the lowest product found", "definition": "The same equation's energy, to the lowest product of this equation alone that DFT met in its search for paths, relaxed again. This case's series take this value. In it Si15 is bonded to P145, Si16, Si32 and Si28; P145 is bonded to Si27, Si31 and Si15.", "eV": {"r²SCAN+rVV10": -0.35, "HSE06-D3(BJ)": -0.3, "rev-vdW-DF2": -0.21, "RPBE": -0.18}, "agreement": "The slab's 3 methods with dispersion agree on the sign, and span 0.14 eV, or 40% of r²SCAN+rVV10's value. RPBE, without dispersion, has the same sign as r²SCAN+rVV10."}], "rate_constants": {"about": "log₁₀ of rates in s⁻¹ over one saddle at one site, by harmonic transition-state theory. Each takes its method's energies, and r²SCAN+rVV10's quantum vibrations of the atoms that the zero-point terms cover, with those under 50 cm⁻¹ raised to that. The spread is that of the methods with dispersion. It isn't the whole error, since tunnelling, other paths, anharmonic motion and the other atoms' entropy are left out. None is given where a barrier is too low for the theory, or from a molecule that the method binds by under 3kT. They haven't been checked against measurements, and aren't rates of growth or etching.", "tables": [{"of": "From the surface before the step over saddle 2.", "rates": [{"celsius": 400, "log10_per_second": {"r²SCAN+rVV10": 5.1, "HSE06-D3(BJ)": 6.0, "rev-vdW-DF2": 6.8, "RPBE": 6.0}, "spread_in_decades": 1.7}, {"celsius": 600, "log10_per_second": {"r²SCAN+rVV10": 6.9, "HSE06-D3(BJ)": 7.6, "rev-vdW-DF2": 8.2, "RPBE": 7.6}, "spread_in_decades": 1.3}, {"celsius": 800, "log10_per_second": {"r²SCAN+rVV10": 8.1, "HSE06-D3(BJ)": 8.6, "rev-vdW-DF2": 9.1, "RPBE": 8.6}, "spread_in_decades": 1.0}, {"celsius": 1000, "log10_per_second": {"r²SCAN+rVV10": 8.8, "HSE06-D3(BJ)": 9.3, "rev-vdW-DF2": 9.7, "RPBE": 9.3}, "spread_in_decades": 0.9}]}, {"of": "Backwards from the path's end over saddle 2.", "rates": [{"celsius": 400, "log10_per_second": {"r²SCAN+rVV10": 10.0, "HSE06-D3(BJ)": 10.0, "rev-vdW-DF2": 10.5, "RPBE": 10.3}, "spread_in_decades": 0.5}, {"celsius": 600, "log10_per_second": {"r²SCAN+rVV10": 10.6, "HSE06-D3(BJ)": 10.6, "rev-vdW-DF2": 11.0, "RPBE": 10.8}, "spread_in_decades": 0.4}, {"celsius": 800, "log10_per_second": {"r²SCAN+rVV10": 11.0, "HSE06-D3(BJ)": 11.0, "rev-vdW-DF2": 11.3, "RPBE": 11.1}, "spread_in_decades": 0.3}, {"celsius": 1000, "log10_per_second": {"r²SCAN+rVV10": 11.2, "HSE06-D3(BJ)": 11.2, "rev-vdW-DF2": 11.5, "RPBE": 11.3}, "spread_in_decades": 0.3}]}]}, "notes": ["HSE06-D3(BJ)'s values are less sure, since the program warned of the surface before the step, saddle 1, saddle 2 and the path's end (dispersion reference change)."], "states": {"about": "All of these are r²SCAN+rVV10's, unless a key names another method. An atom's number is its place in the cell, and a bonded neighbour is any atom within about 1.3 times the sum of the covalent radii, which at a saddle can be a mere contact. Energies count from the surface before the step, with any arriving gas far away. An imaginary wavenumber is from DFT's curvature along a direction that the optimiser's model gave, so its size is a lower limit. Bader's charges are left out where their basins were doubtful, and on a slab with covalent bonds between like atoms, where their signs can mislead. Löwdin's are on another scale, and are too positive by the electrons that their orbitals miss, as their mean shows. Atoms' moments are Hirshfeld's. A slab's gap and edges are those of the whole thin slab at its k-points, surface states and underside included, so they aren't the material's own. Those points omit Γ, so they can overstate even the slab's gap, and serve only to compare states. The dipole is the whole cell's, and is positive where its positive end is on top.", "in_order": [{"state": "the surface before the step", "is": "a minimum", "energy_eV": 0.0, "bonded_neighbours_Å": {"P145": "Si27 2.27, Si11 2.28, Si15 2.30", "Si11": "P145 2.28, Si12 2.35, Si23 2.41, Si27 2.42"}, "loewdin_charges_e": {"P145": -0.08, "Si11": 0.2, "mean of all atoms": 0.04}, "moments_muB": {"cell": 1.0, "Si12": 0.52, "Si7": 0.13, "Si8": -0.11}, "gap_eV": {"r²SCAN+rVV10": 0.4, "HSE06-D3(BJ)": 0.73}, "band_edges_from_the_vacuum_eV": {"r²SCAN+rVV10": {"highest_filled": -5.19, "lowest_empty": -4.79}, "HSE06-D3(BJ)": {"highest_filled": -5.32, "lowest_empty": -4.59}}, "dipole_e_Å": -0.31}, {"state": "the path's start", "is": "a minimum", "energy_eV": 0.0}, {"state": "saddle 1", "is": "a saddle", "energy_eV": 0.03, "imaginary_wavenumber_per_cm": 51, "bonded_neighbours_Å": {"P145": "Si27 2.27, Si15 2.28, Si11 2.30", "Si11": "P145 2.30, Si12 2.35, Si27 2.39, Si23 2.41"}, "loewdin_charges_e": {"P145": -0.08, "Si11": 0.17, "mean of all atoms": 0.04}, "moments_muB": {"cell": 1.0, "Si12": 0.55, "Si4": -0.3, "Si3": 0.29}, "gap_eV": {"r²SCAN+rVV10": 0.31, "HSE06-D3(BJ)": 0.61}, "dipole_e_Å": -0.28}, {"state": "intermediate 1", "is": "a minimum", "energy_eV": 0.02}, {"state": "saddle 2", "is": "a saddle", "energy_eV": 1.06, "imaginary_wavenumber_per_cm": 92, "bonded_neighbours_Å": {"P145": "Si11 2.12, Si27 2.28", "Si11": "P145 2.12, Si12 2.30, Si23 2.41"}, "loewdin_charges_e": {"P145": -0.12, "Si11": 0.32, "mean of all atoms": 0.04}, "moments_muB": {"cell": 1.0, "P145": 0.22, "Si11": 0.18, "Si7": 0.11}, "gap_eV": {"r²SCAN+rVV10": 0.37, "HSE06-D3(BJ)": 0.67}, "dipole_e_Å": -0.35, "other_bonds_since_the_reactants": "Si11–Si27 and Si15–P145 parted"}, {"state": "the path's end", "is": "a minimum", "energy_eV": 0.72, "bonded_neighbours_Å": {"P145": "Si11 2.21, Si23 2.31, Si27 2.33", "Si11": "P145 2.21, Si12 2.28, Si24 2.69, Si23 2.83"}, "loewdin_charges_e": {"P145": -0.14, "Si11": 0.24, "mean of all atoms": 0.04}, "moments_muB": {"cell": 1.0, "Si7": 0.38, "Si11": 0.22}, "gap_eV": {"r²SCAN+rVV10": 0.42, "HSE06-D3(BJ)": 0.75}, "dipole_e_Å": -0.29, "other_bonds_since_the_reactants": "Si11–Si24 and Si23–P145 formed, and Si11–Si27 and Si15–P145 parted"}]}, "structures": {"about": "Positions in Å of the reacting groups and the atoms that hold them, with the vacuum along +z. The slab is periodic in its plane, so two bonded atoms may be printed a cell apart. The minima and saddles are r²SCAN+rVV10's.", "the path's start": "Si11 8.75 7.99 14.74; Si12 11.10 7.85 14.74; Si15 8.89 11.54 14.75; Si23 7.88 5.96 13.78; Si24 11.62 5.81 13.71; Si27 7.81 9.77 13.40; P145 7.72 9.79 15.67", "saddle 1": "Si11 8.69 7.94 14.74; Si12 11.04 7.87 14.78; Si15 8.93 11.49 14.77; Si23 7.91 5.86 13.80; Si24 11.64 5.90 13.68; Si27 7.81 9.71 13.40; P145 7.71 9.80 15.66", "saddle 2": "Si11 9.17 7.39 14.93; Si12 11.42 7.74 15.22; Si15 8.47 11.73 15.11; Si23 8.00 5.66 13.71; Si24 11.67 5.93 13.68; Si27 7.82 9.91 13.71; P145 7.21 8.21 15.10", "the path's end": "Si11 9.82 7.00 15.35; Si12 11.95 7.81 15.25; Si15 8.49 11.62 15.08; Si23 7.85 5.92 13.62; Si24 11.66 5.98 13.68; Si27 7.91 9.75 13.70; P145 7.79 7.80 14.97"}, "notes_on_the_results": {"doubts": ["In at least one state a bare dimer is flat, with opposed spins, where the clean face's are buckled. ", "The single point of the lowest product has a force of 0.11 eV/Å, where the run that made its structure had 0.01.", "The program warned of the electronic state or energy of the lowest product (changed order).", "The program warned of the lowest product in HSE06-D3(BJ) (dispersion reference change)."]}, "run_times": ["relaxations with the learned potential PET-MAD and D3(BJ), 5 runs (145 atoms): 78 to 248 s each on 8 vCPUs (AMD EPYC).", "r²SCAN+rVV10 relaxation in our DFT code, with the learned potential PET-MAD choosing the steps, 7 runs (145 atoms): 273 to 784 s each on 16 vCPUs (AMD EPYC, Intel Xeon).", "r²SCAN+rVV10 single point in our DFT code, with a search for lower electronic states, 12 runs (145 atoms): 146 to 663 s each on 16 vCPUs (AMD EPYC).", "search for the step's paths with the learned potential PET-MAD and D3(BJ) (145 atoms): 7,442 s on 16 vCPUs (AMD EPYC).", "r²SCAN+rVV10 search for saddles and their ends in our DFT code, with the learned potential PET-MAD choosing the steps (145 atoms): 55,359 s on 16 vCPUs (Intel Xeon).", "rev-vdW-DF2 single point in our DFT code, with a search for lower electronic states, 3 runs (145 atoms): 123 to 385 s each on 16 vCPUs (AMD EPYC, Intel Xeon).", "RPBE single point in our DFT code, with a search for lower electronic states, 3 runs (145 atoms): 113 to 534 s each on 16 vCPUs (Intel Xeon).", "HSE06-D3(BJ) single point in our DFT code, with a search for lower electronic states (145 atoms): 27 s on one H200.", "rev-vdW-DF2 single points on 3 structures in our DFT code, with a search for lower electronic states (145 atoms): 337 s on 16 vCPUs (AMD EPYC).", "RPBE single points on 3 structures in our DFT code, with a search for lower electronic states (145 atoms): 352 s on 16 vCPUs (AMD EPYC).", "HSE06-D3(BJ) single points on 3 structures in our DFT code, with a search for lower electronic states (145 atoms): 69 s on one H200.", "r²SCAN+rVV10 force constants by finite differences in our DFT code, 4 runs (145 atoms): 933 to 990 s each on 16 vCPUs (AMD EPYC).", "HSE06-D3(BJ) single point in our DFT code, with a search for lower electronic states (145 atoms): 891 s on 16 vCPUs (Intel Xeon).", "HSE06-D3(BJ) single point in our DFT code, with a search for lower electronic states (145 atoms): 28 s on one H100."]}